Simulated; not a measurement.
{"formula": "Bi4Mn3ScO12", "space_group": "C2", "property": "spontaneous polarisation and its reversal", "method": {"name": "r²SCAN+U (U = 1.7 eV on Mn), by the Berry phase along a path from a relaxed non-polar structure, at 0 K", "program": "The DFT code, with our own scripts for that structure, the path, the branch and the barrier", "known_error": "In our tests on 22 ferroelectric phases, the polarisation at 0 K was typically 28% from the one measured at finite temperature and usually too high, by half or more in all five with barriers under 5 meV per atom. At worst it was 6.6 times the measured one in SrBi₂Ta₂O₉ and 3.5 times in Sn₂P₂S₆, or 1.9 and 2.3 times other published values, which we took up only after seeing those misses. No measurement tests the barrier or the field."}, "notes": ["The reference is the top of the path. Another route could be easier.", "References were sought only in the crystal's primitive cell. An antipolar order that needs a larger cell wasn't tried, and could lie far lower, even below the crystal.", "Spin–orbit coupling, which the path leaves out, may narrow the gap along it, and if it closes the gap the polarisation doesn't hold.", "The remaining notes are on the crystal's structure and ground state.", "In our tests on oxides, the gap in r²SCAN with a U missed measured ones by 0.5 eV on average, and was about as often too wide as too narrow.", "r²SCAN+U can choose the wrong magnetic order, or give one to a crystal that really has none."], "caution": "Some of these results are doubtful; see the notes after them.", "structure": {"cell": {"a": 9.591, "b": 5.726, "c": 9.854, "beta": 109.06}, "sites": [["Bi", "4c", 0.1295, 0, 0.3695], ["Bi", "4c", 0.1428, 0.5679, 0.8792], ["Mn", "2a", 0, 0.988, 0], ["Mn", "4c", 0.244, 0.5343, 0.2512], ["Sc", "2b", 0, 0.5607, 0.5], ["O", "4c", 0.0857, 0.6152, 0.3303], ["O", "4c", 0.1079, 0.95, 0.8359], ["O", "4c", 0.1409, 0.2045, 0.119], ["O", "4c", 0.1432, 0.7312, 0.0867], ["O", "4c", 0.156, 0.8441, 0.5857], ["O", "4c", 0.1612, 0.3554, 0.6301]], "relaxed_in": "r²SCAN+U (U = 1.7 eV on Mn)", "starting_structure": "a calculated one from the Materials Project"}, "values": {"spontaneous_polarisation_μC_per_cm2": 0, "switching_barrier_upper_bound_meV_per_atom": 47.3, "polar_well_depth_upper_bound_meV_per_atom": null, "ideal_switching_field_upper_bound_MV_per_cm": null, "reference_band_gap_eV": 0.37, "reference_energy_above_the_crystal_meV_per_atom": null, "reference_structure": {"space_group": "C2/m", "cell": {"a": 9.679, "b": 5.541, "c": 9.73, "beta": 108.62}, "sites": [["Bi", "4i", 0.1388, 0, 0.3897], ["Bi", "4i", 0.359, 0, 0.1053], ["Mn", "2a", 0, 0, 0], ["Mn", "4i", 0.2572, 0, 0.7512], ["Sc", "2d", 0, 0.5, 0.5], ["O", "4i", 0.0982, 0, 0.8235], ["O", "4i", 0.4259, 0, 0.6832], ["O", "8j", 0.1447, 0.246, 0.0891], ["O", "8j", 0.1603, 0.2456, 0.5898]]}}, "ground_state": {"method": "r²SCAN+U", "program": "dft", "energy_above_hull_meV_per_atom": 29, "magnetic_order": "ferromagnetic", "kind_of_order_is_decided_in_this_method": false}, "notes_on_the_results": {"notes": ["Those differ slightly, which adds to the error of any difference between the runs, and can by itself fail a check.", "The polarisation is under 0.3 μC/cm², which the calculation doesn't resolve, and is given as 0. The polarisation is the change from the reference, a non-polar structure halfway to the reversed crystal, on the one branch that the Berry phase follows over 7 points of a path from there to the crystal, which are interpolated and not relaxed. It is the charge that this route carries, and one that moves other atoms, or turns whole molecules, can give another size or the opposite sign.", "Relaxed with its symmetry held, the reference came out 47.3 meV per atom above the crystal. It is given with its own axes, origin and order of sites.", "No switching field is given, since the polarisation is under 1 μC/cm².", "The path has a gap at every point that was calculated.", "With a U this crystal's electrons have several states, which weren't searched again in the reference. That could therefore lie lower, so its energy, the well's depth and the field aren't given as values. Where a reference slides back into the crystal, it is relaxed again from a symmetric filling of the orbitals, which can leave it tens of meV per atom too high.", "The remaining notes are on the crystal's structure and ground state.", "The magnetic order is undecided, since the lowest states are too close to rank with confidence."]}, "run_times": {"this_property": ["r²SCAN+U relaxation (20 atoms, 72 k-points, spin-polarised, 9 steps): 55 s on 16 vCPUs (Intel Xeon).", "r²SCAN+U single point (20 atoms, 192 k-points, spin-polarised): 40 s on 16 vCPUs (Intel Xeon).", "r²SCAN+U single point with band energies, 3 runs (20 atoms, 192 k-points, spin-polarised): from 33 s (bands at 20 k-points) to 60 s (bands at 162 k-points) on 16 vCPUs (AMD EPYC), summing to 2.3 min.", "r²SCAN+U single point with Berry-phase polarisation, 3 runs (20 atoms, 75 k-points, spin-polarised): 61 to 72 s each on 16 vCPUs (AMD EPYC), summing to 3.4 min.", "r²SCAN+U single point with Berry-phase polarisation, 4 runs (20 atoms, 75 k-points, spin-polarised): 12 to 24 s each on 16 vCPUs (AMD EPYC), summing to 61 s.", "Together these used 2.2 vCPU-hours."]}}